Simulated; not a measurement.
{"formula": "YbCu2", "space_group": "Imma", "property": "optical response and colour of a metal", "method": {"name": "r²SCAN", "program": "dft", "known_error": "In our tests on 21 metals, its reflectance near 633 nm missed the measured one by 4 percentage points in the median, but by 19 to 28 in copper, TiN and AuAl₂, and in an earlier test by 38 in VN."}, "notes": ["The spectrum is that of independent particles, without local fields or spin–orbit coupling. The free electrons' damping isn't calculated, but taken as 0.1 eV. The transitions between bands are smeared by 0.1 eV, and their lifetimes, which would smooth peaks and dips, are left out.", "A reflectance is a flat surface's at normal incidence, and the colour is that of its mirror reflection in daylight. They and ε are means over polarisations. The film is free-standing and has that mean ε, and the sunlight is AM1.5G. The sphere is far smaller than the wavelength, and a value for a range is a mean over photon energy.", "r²SCAN puts the filled d bands of Cu too high, so any transitions from them begin too low, in a true metal by some tenths of an eV. Correlation, which makes the electrons of a narrow f band heavier, is left out, so the real plasma energies are probably lower. r²SCAN misplaces the f levels of Yb, so the transitions from or to them are unreliable.", "The lowest plasmon is taken as the first energy at which ε₁ rises through zero with an ε₂ under 2, or under 5 if that zero is sharp. The strongest peak of energy loss can lie far higher.", "The remaining notes are on the crystal's structure and ground state.", "r²SCAN binds trivalent Yb too weakly, by about 0.6 eV for each Yb atom beyond its usual error, and divalent YbCl₂ by 0.4, in our tests against measurement. It also puts Yb's filled 4f levels too high, which narrows the gap of a compound of divalent Yb or closes it."], "caution": "The crystal's structure or ground state is in some doubt; see the notes after the results.", "values": {"unscreened_plasma_energy_of_free_electrons_eV": 3.92, "least_unscreened_plasma_energy_over_polarisations_eV": 3.66, "polarisation_of_plasmon_and_onset": "along a", "lowest_plasmon_eV": 7.24, "interband_onset_eV": null, "reflectance_percent": {"450 nm": 58, "550 nm": 63, "633 nm": 63, "650 nm": 64}, "permittivity_at_633_nm": {"ε1": -8.4, "ε2": 16}, "interband_ε2": {"0.5 eV": 91, "0.75 eV": 74, "1 eV": 41, "1.25 eV": 29, "1.5 eV": 24, "2 eV": 16, "3 eV": 8.5, "5 eV": 4.2}, "plasmonic_quality_−ε1/ε2_at_633_nm": 0.51, "colour_CIELAB": {"L*": 83, "a*": -1, "b*": 4, "C*": 4}, "sunlight_absorbed_by_an_opaque_piece_percent": 33, "daylight_through_a_10_nm_film_percent": 28, "width_of_hyperbolic_range_eV": 0.0, "absorption_of_a_small_sphere_in_water_um2_per_um3": {"400 to 700 nm": 22, "700 to 1350 nm": 4.6}, "mean_interband_ε2_from_800_to_2500_nm": 50}, "structure": {"cell": {"a": 4.231, "b": 6.793, "c": 7.244}, "sites": [["Yb", "4e", 0, 0.25, 0.0478], ["Cu", "8h", 0, 0.0585, 0.663]], "relaxed_in": "r²SCAN", "starting_structure": "a measured one from the Crystallography Open Database"}, "ground_state": {"method": "r²SCAN", "program": "dft", "energy_above_hull_meV_per_atom": 0, "magnetic_order": "none"}, "notes_on_the_results": {"notes": ["The free electrons' plasma energy is 3.92 eV (4.3 along a, 3.8 along b and 3.7 along c). The plasmon is given for light polarised along a, where the crystal conducts best. With the transitions between bands, the lowest plasmon lies at 7.24 eV, where that polarisation's ε₁ rises through zero and ε₂, with the free electrons' part, is 1.9. By axis, the lowest plasmons are: 7.24 eV along a, none under 8 eV (a zero at 7.80 eV is too damped) along b and 7.98 eV along c.", "For light polarised along a, the ε₂ of the transitions between bands is already over 1 at 0.3 eV, the lowest energy that is looked at, so no onset is given. A clear window, in which it stays under 1 just above the plasmon, is looked for only where the plasmon lies under 5 eV.", "At 633 nm, by axis, ε is −13 + 14i along a, −4.9 + 17i along b and −7.6 + 19i along c. Depending on the polarisation, it reflects 70% along a, 57% along b and 62% along c, a contrast of 13 points.", "The absorption of a small sphere of it in water has no strong, clear peak between 0.5 and 5 eV, but rises to 123 μm² per μm³ by 5 eV. The sphere's plasmon needs ε₁ near −3.5 and a small ε₂.", "From 7.24 eV to 7.60 eV, ε₁ is negative for one polarisation and positive for another, and that is the widest of several such stretches. But to count as hyperbolic it has to be larger in size than ε₂ in both, and no such range is 0.05 eV wide. Within that stretch it comes nearest at 7.44 eV, where ε is 0.20 + 2.1i along a, −0.09 + 2.2i along b and −0.38 + 2.2i along c.", "The remaining notes are on the crystal's structure and ground state.", "Learned potentials relaxed some other structures of this formula and put them higher, and DFT didn't calculate them, so one may still be lower.", "Spin–orbit coupling takes the ground state's density of states at the Fermi level from 0.57 to 1.22 per eV per atom. So large a change may come from a sharp peak, and is then unreliable."]}, "run_times": {"this_property": ["r²SCAN single point with independent-particle optics (6 atoms, 576 k-points, 42 empty bands): 39 min on 4 vCPUs (AMD EPYC)."]}}